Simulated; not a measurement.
{"formula": "BaZnMnSe3", "space_group": "Cmcm", "property": "altermagnetism and spin splitting", "method": {"name": "r²SCAN+rVV10", "program": "dft", "known_error": "Its classing of a given order agreed with a second analysis for all 137 antiferromagnets in our tests, so it is as sure as the calculated order and structure."}, "notes": ["The remaining notes are on the crystal's structure and ground state.", "Without a U, the gap in r²SCAN+rVV10 of a compound with moments on an open d shell can be several times too narrow.", "r²SCAN+rVV10 can choose the wrong magnetic order, or give one to a crystal that really has none."], "structure": {"cell": {"a": 4.112, "b": 13.949, "c": 10.289}, "sites": [["Ba", "4c", 0, 0.2488, 0.25], ["Zn", "4c", 0, 0.5322, 0.25], ["Mn", "4a", 0, 0, 0], ["Se", "4c", 0, 0.9322, 0.25], ["Se", "8f", 0, 0.371, 0.5547]], "relaxed_in": "r²SCAN+rVV10", "starting_structure": "a calculated one from the Open Quantum Materials Database"}, "values": {"is_altermagnet": false, "largest_spin_moment_within_a_sphere_μB": 4.46, "best_other_order_less_best_altermagnet_meV_per_magnetic_atom": -0.5}, "ground_state": {"method": "r²SCAN+rVV10", "program": "dft", "energy_above_hull_meV_per_atom": 48, "magnetic_order": "antiferromagnetic"}, "notes_on_the_results": {"notes": ["In the calculated order, spins are parallel out to 4.11 Å, and opposed in all of the Mn–Mn pairs at 5.14 Å and in all at 6.59 Å. The real crystal's pattern can be another.", "It isn't an altermagnet, since a translation takes one spin's atoms to the other's, which makes the two spins' bands the same at every k-point. Of the orders that were searched, the best altermagnet lies 0.5 meV per Mn higher. That compares the best order of each sort on the structure and k-points of the search's rougher runs, and so leaves out what each gains by relaxing."]}}